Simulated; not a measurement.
{"formula": "Bi2W2O9", "space_group": "Pbcn", "property": "electric field gradients and quadrupole couplings", "method": {"name": "r²SCAN", "program": "dft", "known_error": "In our tests on 74 crystals, 83 quadrupole couplings of various elements lay typically 10% from the measured ones, and within 25% four times in five, though small ones can be far off."}, "notes": ["The gradients are for atoms at rest. Vzz is the tensor's principal value of largest size. A coupling is the size of eQVzz/h, for the isotope's tabulated quadrupole moment Q (Stone, IAEA, INDC(NDS)-0833, 2021, and for Bi arXiv:2503.19488). A site's number counts its element's sites in the structure's order. The gradients are calculated with harder PAW data than usual, which can change the gradients at elements other than Bi by about a tenth.", "Spin–orbit coupling is left out, which can move the gradients at and beside Bi and W. In our tests it moved some heavy elements' by next to nothing, and Bi's in Bi₂Se₃ by over half."], "caution": "Some of these results are doubtful; see the notes after them.", "values": {"sites": {"Bi": {"Vzz_1e21_V_per_m2": -41.1, "asymmetry": 0.45, "Vzz_axis": "at 18° to its shortest bond (to O)", "isotope": "209Bi", "quadrupole_coupling_size_MHz": 420, "highest_NQR_line_MHz": 68.8}, "W": {"Vzz_1e21_V_per_m2": -27.7, "asymmetry": 0.5}, "O1": {"Vzz_1e21_V_per_m2": 5.87, "asymmetry": 0.41, "isotope": "17O", "quadrupole_coupling_size_MHz": 3.63, "highest_NQR_line_MHz": 1.06}, "O2": {"Vzz_1e21_V_per_m2": 2.26, "asymmetry": 0.54, "isotope": "17O", "quadrupole_coupling_size_MHz": 1.4, "highest_NQR_line_MHz": 0.399}, "O3": {"Vzz_1e21_V_per_m2": 3.17, "asymmetry": 0.14, "isotope": "17O", "quadrupole_coupling_size_MHz": 1.96, "highest_NQR_line_MHz": 0.586}, "O4": {"Vzz_1e21_V_per_m2": -1.75, "asymmetry": 0.86, "isotope": "17O", "quadrupole_coupling_size_MHz": 1.08, "highest_NQR_line_MHz": 0.293}, "O5": {"Vzz_1e21_V_per_m2": -3.31, "asymmetry": 0.94, "isotope": "17O", "quadrupole_coupling_size_MHz": 2.05, "highest_NQR_line_MHz": 0.548}}}, "structure": {"cell": {"a": 23.838, "b": 5.436, "c": 5.457}, "sites": [["Bi", "8d", 0.1963, 0.2281, 0.1343], ["W", "8d", 0.0764, 0.2544, 0.6665], ["O", "4c", 0, 0.6911, 0.25], ["O", "8d", 0.0655, 0.0425, 0.4253], ["O", "8d", 0.0879, 0.4693, 0.9938], ["O", "8d", 0.1514, 0.1808, 0.7268], ["O", "8d", 0.2497, 0.0122, 0.4142]], "relaxed_in": "r²SCAN", "starting_structure": "a measured one from the Crystallography Open Database"}, "ground_state": {"method": "r²SCAN", "program": "dft", "energy_above_hull_meV_per_atom": 0, "magnetic_order": "none"}, "notes_on_the_results": {"notes": ["By Löwdin's projections, Bi's p orbital along the axis of Vzz holds 0.61 electrons, and the two across it 0.50 each on average. These counts move charge from anions to cations, so they compare only between sites with like neighbours, and to about 0.03 electron. So small an imbalance says little about the gradient.", "Where the asymmetry is near 1, Vzz's sign and axis say little.", "The remaining notes are on the crystal's structure and ground state.", "Without spin–orbit coupling, a wide gap in r²SCAN of an oxide of Bi is typically within about 10% of the measured edge of absorption."]}, "run_times": {"this_property": ["r²SCAN single point with electric field gradients (52 atoms, 50 k-points, 800 eV cutoff): 58 s on 16 vCPUs (AMD EPYC).", "r²SCAN single point (52 atoms, 50 k-points): 57 s on 16 vCPUs (AMD EPYC).", "Together these used 31 vCPU-minutes."]}}